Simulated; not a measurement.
{"film": "amorphous In–Zn oxide (In:Zn = 2:1)", "defect": "one Cl in place of an O", "series": "Cl atoms in place of O in amorphous In–Zn oxide (In:Zn = 2:1), from site to site", "method": "Plane-wave PAW DFT in our DFT code, at the one k-point (¼, ¼, ¼) and at the film's own fixed lattice. r²SCAN found the structures, with the middle of a smooth cutoff at 330 eV in the searches and then at 540 eV. HSE06, DD-PBE0 and HISS are single points at those structures, at 510 eV. DD-PBE0 has 1/ε∞ = 0.246 of exact exchange, by the film's calculated ε∞, and HISS is a double range-separated hybrid. An even number of electrons was relaxed without spin, and then tested for a lower magnetic state in r²SCAN, but not in the hybrids. \"HSE06, relaxed\" is no single point, but has each structure converged again in HSE06. At each charge DFT relaxed starting structures about the site. Where a first round of those gave a form of the wanted sort, with an even number of electrons, a learned potential proposed more. The lowest form of that sort was taken, which needn't be the lowest in the cell. Where hops were searched, it then settled, step by step, into any lower minimum that it reaches with its charge kept, either over less than 0.2 eV or, if that minimum is no hop away, by a way no higher than its lowest hop. The film wasn't annealed about it. At +1 it's the ion Cl⁻ at the chosen O's site, or within 2.5 Å of it. At −1, r²SCAN searched for a form that traps two further electrons on metals, of which one lies within 4.2 Å of that site or of the ion. Where there is none, or the level (+1/−1) lies over the conduction edge, it's a shallow donor as far as this search shows, and any such trap is at most metastable. Its starts had the ion at or beside its site, so that form and level are for an ion that has had no time to diffuse away. Parting into a neutral vacancy and a distant ion is often lower, and is estimated apart, where both were calculated. That adds the vacancy's formation energy to that of the added ion that is its cell's lowest in r²SCAN, with no interaction or barrier. Charge 0 wasn't searched, since all three traps of one electron that we tested gave it to the band in a larger cell. A formation energy has the Fermi level at the same method's conduction edge, counts Cl from ½Cl₂ and O from ½O₂ at rest, and has Kumagai and Oba's correction for a charge's images. A level (q/q′) is the Fermi level at which those charges' lowest forms tie. Unless they say otherwise, levels are counted from the same method's conduction edge in the perfect cell, with its atoms at rest, so a positive one is in the band. The valence edge is that cell's highest filled level, and a level under it means that the holes would rather be in the band. Two charges' forms may lie at different places, and what is calculated from both then includes the energy of that move. The edges are from a 2×2×2 mesh through Γ. Electrons that spread over more than a quarter of the atoms are the band's, and give no value. Atoms' charges and spins, lengths and harmonic wavenumbers are r²SCAN's, the last with all but the defect's own atoms held. A free energy adds the ideal gases, those atoms' modes and an O₂'s spin states, less the chosen O's three modes for each O of the film that those atoms include or replace, and no other change in the film's vibrations or edges. To see whether the glass itself had relaxed, each of r²SCAN's forms was undone and relaxed, which can miss a gain. A form one hop away wasn't, and may include one. It's the end of a hop that was recorded, and others may end lower. In, Ga and Zn count as bonded to O, F or N within 2.65, 2.35 and 2.5 Å, and to Cl within 0.35 more. Two anions are bonded within 2.1 Å, or 2.3 with Cl. A metal's count of O leaves out an added O₂. Its bond to O is broken or made if it passes that length by 0.15 Å on both sides. Coordinates are in Å from the middle of the defect's anions, or from the O that has most of a lone hole, as are a form's distances to the chosen site and to other forms. The film's change leaves out any atom that is added or taken out, with its bonds.", "film's_making": "The film is modelled by 8 cubic, periodic and stoichiometric cells of 168 atoms, with no surface and no hydrogen of their own. A learned potential cooled each from a melt, at 30 K/ps from 1,900 to 700 K, at no pressure. Most compositions were cooled more slowly, but those like this one then tend to crystallise. r²SCAN relaxed the cells to zero pressure, though a cube keeps a shear stress of about 1 GPa, and aged them: it put a vacancy (neutral, and +2) or a proton at each O, or a hydride beside each metal atom, relaxed, undid that and relaxed again, and kept any form that was over 0.04 eV lower with no O–O or metal–metal bond. A wider search can still find lower ones. A sputtered or ALD film isn't made so, and its structure may differ.", "known_errors": "At 30 sites of ten such defects in three compositions, r²SCAN's search was repeated with up to twice the starts and other random shakes. Of their 55 forms, 51 kept their energy within 0.05 eV. The other four differed by 0.3 to 0.5 eV (20 to 35% of r²SCAN's mean gap), two each way, so a search can miss a lower form. The two that fell were among the five traps beside F or Cl, so the level (+1/−1) may well be too high, there by 0.15 eV. In cells four times as large, relaxed again in r²SCAN at the lower cutoff and with no new search, 55 formation energies moved by 0.13 eV, and 39 levels by 0.12 (root mean squares; both about 9% of that gap). Those of charged added O, of two holes and of two trapped electrons moved by up to 0.5. At the same structures, 16 r²SCAN levels differed in VASP by 0.04 eV, and 47 formation energies by 0.08 (root mean squares; 3 and 6% of that gap). At 15 sites this defect's formation energy at +1 was higher there, by 0.13 eV (9%) on average, for a reason that we haven't traced. From each method's conduction edge, 27 two-electron levels of added O, and of N, F or Cl in an O's place, lay on average 0.60 eV higher in r²SCAN than in the RPA with G₀W₀'s edge, and 0.42 higher in HSE06 (20 and 14% of G₀W₀'s gap). DD-PBE0's and HISS's differed from the RPA's by 2 and 4% of it (root mean squares).", "lab_check": "No energy or level of this defect in an amorphous film was compared with a measurement, so those and their trends with composition are unchecked. In crystals, the enthalpies of making ZnCl₂, GaCl₃ and InCl₃ from their metals' oxides and Cl₂, with O₂ given off, were compared with measured ones, at 298 K and with r²SCAN's harmonic modes. HSE06's were 0.06 eV off for each Cl (a root mean square; 25% of these small enthalpies), within our bar of 0.2 eV, r²SCAN's 28%, DD-PBE0's 24% and HISS's 9%. HSE06's changes between metals were off by 12% of the measured changes, within our bar of 50%. None has dispersion, which would lower these open crystals, so errors may cancel there. HSE06's gap of amorphous InGaZnO₄ is 21% under measured ones, and DD-PBE0's and HISS's are 8 to 9% over.", "cell": {"atoms": "In48 Zn24 O96", "side_Å": 12.98, "film's_density_g/cm³": 6.48}, "site": "cell 5, site 156 (In4), an O that was chosen at random, apart from its cell's others", "that_O_in_the_perfect_film": {"its_metals_(and_how_many_O_each_has)": "In at 2.07 Å (5 O), In at 2.15 Å (6 O), In at 2.23 Å (6 O), In at 2.52 Å (6 O)", "Bader_charge_e": -1.29, "electron's_potential_energy_over_the_mean_at_O_eV": -0.0, "atoms_within_3.5_Å_of_it_xyz": "O 0.00 0.00 0.00; In -1.38 1.45 -0.52; In 0.75 -1.74 -1.01; In 1.79 0.52 1.22; In -0.54 -1.25 2.12; O -0.44 -2.62 0.59; O 0.11 0.72 2.67; O 2.60 -0.99 -0.09; O 1.27 2.62 0.83; O -0.50 -1.99 -2.72; O -3.33 0.71 0.24; O -0.30 2.97 -1.68; O -1.83 2.80 0.97"}, "cell's_gap_eV": {"r²SCAN": 0.92, "HSE06": 1.98, "DD-PBE0": 2.63, "HISS": 2.87, "HSE06, relaxed": 2.05}, "calculated_static_permittivity_in_the_correction": 14.2, "charges": [{"charge": "+1", "starting_structures": "35", "it_is": "a chloride ion", "its_anions": [{"atom": "Cl", "its_metals_(and_how_many_O_each_has)": "In at 2.53 Å (5 O), In at 2.57 Å (5 O), In at 2.88 Å (5 O)", "Bader_charge_e": -0.68}], "from_the_chosen_site_Å": 0.85, "film's_change": {"furthest_move": "In by 0.84 Å", "move_over_0.5_Å": "3 In and 4 O", "bonds_broken": "5 In–O", "bonds_made": "4 In–O"}, "atoms_within_3.5_Å_xyz": "Cl 0.00 0.00 0.00; In -1.86 1.71 0.02; In 0.89 -2.39 -0.27; In 2.00 0.18 2.06; O 2.45 -1.45 0.87; O -0.36 2.90 -0.98; O 1.43 2.26 1.57; O -2.51 0.75 -1.72; In -1.62 -0.99 -2.52; O -0.27 -2.84 1.44; O 0.30 -0.11 -3.18; Zn 0.41 1.80 -2.63; O 0.23 0.38 3.32; O -0.37 -2.79 -1.98; In -0.40 -1.62 3.05", "its_own_atoms'_wavenumbers_cm⁻¹": [297, 162, 96], "formation_energy_eV": {"r²SCAN": 0.65, "HSE06": 0.95, "DD-PBE0": 1.23, "HISS": 1.36, "HSE06, relaxed": 0.97}, "of_which_the_images'_correction_in_r²SCAN_eV": 0.09, "to_add_for_a_free_energy_eV": {"against": "1 bar of Cl₂ and 0.2 bar of O₂"}}, {"charge": "−1", "starting_structures": "54, of which 34 shared their charge with a band, or had no bond to hold it", "it_is": "a chloride ion, with two electrons trapped near it", "its_anions": [{"atom": "Cl", "its_metals_(and_how_many_O_each_has)": "Zn at 2.40 Å (4 O), In at 2.70 Å (5 O)", "Bader_charge_e": -0.69}], "trapped_electrons": {"of_the_highest_filled_level": "In with 4 O has 13% (and gains 0.54 e), In with 3 O has 12% (and gains 0.63 e)", "closest_of_those_metals": "In–In at 2.88 Å, against 3.87 in the perfect film"}, "from_the_chosen_site_Å": 3.05, "film's_change": {"furthest_move": "O by 1.30 Å", "move_over_0.5_Å": "9 O, 5 In and 2 Zn", "bonds_broken": "8 In–O and 2 Zn–O", "bonds_made": "4 In–O and 2 Zn–O"}, "atoms_within_3.5_Å_xyz": "Cl 0.00 0.00 0.00; Zn -1.66 1.05 -1.39; In 1.56 -1.14 -1.89; O 2.82 0.13 -0.65; O 0.01 2.36 -1.83; O -1.96 -0.87 -2.10; O -0.05 -2.11 2.14; In 2.00 2.09 -0.89; O 0.94 -2.90 -0.71; In -1.94 -2.17 1.24; O -2.39 2.06 0.34; O 0.97 2.92 0.86; In 3.03 -0.65 1.32; O -0.75 1.56 2.91; Zn -1.03 2.91 1.45; O 1.87 0.15 2.86; In -0.21 -0.46 3.40", "its_own_atoms'_wavenumbers_cm⁻¹": [223, 190, 159], "trapped_electrons'_Kohn–Sham_level_from_the_conduction_edge_eV": {"r²SCAN": -0.51, "HSE06": -1.17, "DD-PBE0": -1.8, "HISS": -1.78, "HSE06, relaxed": -1.18}, "formation_energy_eV": {"r²SCAN": 2.89, "HSE06": 2.89, "DD-PBE0": 2.59, "HISS": 2.73, "HSE06, relaxed": 2.85}, "of_which_the_images'_correction_in_r²SCAN_eV": 0.07, "to_add_for_a_free_energy_eV": {"against": "1 bar of Cl₂ and 0.2 bar of O₂"}}], "between_the_charges'_forms_in_r²SCAN_Å": {"+1 and −1": 2.6}, "levels_from_the_conduction_edge_eV": {"(+1/−1)": {"r²SCAN": 1.12, "HSE06": 0.97, "DD-PBE0": 0.68, "HISS": 0.69, "HSE06, relaxed": 0.94}}, "stablest_of_these_charges_at_the_conduction_edge,_before_any_hop": {"r²SCAN": "+1", "HSE06": "+1", "DD-PBE0": "+1", "HISS": "+1", "HSE06, relaxed": "+1"}, "those_methods_agree_on_it": true, "formation_energy_of_this_site's_bare_vacancy,_before_any_settling_elsewhere,_by_charge_eV": {"+2": {"r²SCAN": 2.88, "HSE06": 2.97, "DD-PBE0": 3.56, "HISS": 4.07, "HSE06, relaxed": 3.0}, "0": {"r²SCAN": 2.98, "HSE06": 2.7, "DD-PBE0": 2.71, "HISS": 2.99, "HSE06, relaxed": 2.7}}, "energy_of_filling_it_from_½Cl₂,_with_electrons_at_the_conduction_edge_eV": {"from charge 0 to +1": {"r²SCAN": -2.32, "HSE06": -1.76, "DD-PBE0": -1.48, "HISS": -1.64, "HSE06, relaxed": -1.74}, "from charge +2 to +1": {"r²SCAN": -2.23, "HSE06": -2.02, "DD-PBE0": -2.33, "HISS": -2.71, "HSE06, relaxed": -2.03}}, "if_it_parts_into_that_vacancy_and_a_distant_ion": {"added_ions_compared_in_this_cell": 1, "formation_energy_of_the_lowest_at_−1_eV": {"r²SCAN": -0.52, "HSE06": -0.4, "DD-PBE0": -0.7, "HISS": -1.21, "HSE06, relaxed": -0.45}, "its_sum_with_the_neutral_vacancy's_eV": {"r²SCAN": 2.46, "HSE06": 2.3, "DD-PBE0": 2.01, "HISS": 1.78, "HSE06, relaxed": 2.26}, "that_sum_over_the_searched_form_at_−1_eV": {"r²SCAN": -0.43, "HSE06": -0.59, "DD-PBE0": -0.58, "HISS": -0.95, "HSE06, relaxed": -0.59}, "level_(+1/−1)_with_that_sum,_from_the_conduction_edge_eV": {"r²SCAN": 0.9, "HSE06": 0.68, "DD-PBE0": 0.39, "HISS": 0.21, "HSE06, relaxed": 0.64}}, "notes": ["At charge −1, in r²SCAN, the highest filled level lies within 0.55 eV of the conduction edge, so in a larger cell the band may take its electrons.", "At charge −1 the ion lies 3.0 Å from its site, so that form may be better seen as an added ion near a neutral vacancy.", "At charge +1, the film doesn't go back once the defect is undone, but in r²SCAN stays 0.07 eV over where it began.", "At charge −1, the film doesn't go back once the defect is undone, but in r²SCAN stays 0.07 eV over where it began.", "In r²SCAN, HSE06, DD-PBE0, HISS and relaxed HSE06 it's a shallow donor here, unless the ion can leave its site behind, and this form at −1 is at most metastable."], "note_on_the_runs": "A run of rough relaxations has up to four, with the time of all and the steps of the longest.", "run_times": ["rough r²SCAN relaxations of a search, in our DFT code, 42 runs (168 atoms): 60 to 2,253 s each on 4 vCPUs (AMD EPYC, Intel Xeon).", "relaxations with a learned potential, and not DFT (168 atoms): 7 s on one shared H100.", "r²SCAN relaxation and single point, in our DFT code, 5 runs (168 atoms): 171 to 380 s each on 8 vCPUs (AMD EPYC, Intel Xeon).", "single points in HSE06, DD-PBE0, HISS, with the search for lower states, in our DFT code, 2 runs (168 atoms): 44 to 62 s each on one H100.", "HSE06 relaxation and single point, in our DFT code, 2 runs (168 atoms): 23 to 40 s each on one H100.", "r²SCAN force constants by finite differences, in our DFT code, 3 runs (168 atoms): 163 to 245 s each on 8 vCPUs (AMD EPYC).", "the molecule Cl₂ in each method, with its modes, in our DFT code (2 atoms): 154 s on 8 vCPUs (AMD EPYC 9755).", "the molecule O₂ in each method, in our DFT code (2 atoms): 246 s on 8 vCPUs (AMD EPYC).", "single points in HSE06, DD-PBE0, HISS, with the search for lower states, in our DFT code (168 atoms): 37 s on one H200.", "HSE06 relaxation and single point, in our DFT code (168 atoms): 25 s on one H200.", "single points in r²SCAN, HSE06, DD-PBE0, HISS, with the search for lower states, in our DFT code (168 atoms): 121 s on one H200.", "single points in HSE06, with the search for lower states, in our DFT code (168 atoms): 36 s on one H200."]}